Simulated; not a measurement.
{"series": "Al on Sn's site in different crystals", "what_changes": "the host, in order of its band gap", "about": "These values are gathered from the members' own records, and the series may have further members that aren't given here. A pair of members is compared in the methods that have both. The methods disagree on it if two put it in opposite orders, each by more than any stated margin, and it's otherwise too close to tell if one is within that margin. Signs are counted likewise. A percentage is null where the mean size is within the margin. Agreement between methods doesn't show that they're right.", "quantities": [{"quantity": "the donor level, at which it stops being positive, in eV below the conduction-band bottom", "methods_and_checks": ["Each member is one guest atom in a supercell at one k-point, corrected for the cell's size, and usually by a larger cell in r²SCAN, which in narrow gaps has four. With VASP its structures were searched for in PBEsol and relaxed in r²SCAN, with rVV10 where that is named. The hybrids HSE06 and DD-RSH-CAM, in our DFT code, start mainly from those and from each other's, and r²SCAN's levels are set against HSE06's band edges, so the three aren't independent. Spin–orbit coupling is left out. Where an element has several sites, members may be on different ones. A value that isn't settled is left out, and the members' own records have further doubts. On 104 measured levels r²SCAN was 14% of the gap off on average, which passed our mark. It missed on 3d metals on a site and in Ge. On 105 measured levels HSE06 was 13% of the gap off on average, which passed our mark. It missed on 3d metals on a site, on interstitials and in Ge. On 98 measured levels DD-RSH-CAM was 16% of the gap off on average, which passed our mark. It missed on 3d metals on a site, on interstitials, in Ge, on single acceptors, on interstitial hydrogen and on 3d metals. The tests of the method as it's run here weren't blind: the calculation, and our rules for which values count, were refined after results on those cases had been seen, though nothing was fitted to them. In earlier blind tests against measurement, all three passed our mark on hydrogen and missed it on single donors, and r²SCAN passed it on 3d metals and missed it on single acceptors. A level in the gap is never negative, so the tally of signs says nothing here."], "members": [{"member": "SnO (P4/nmm)", "note": "A hydrogen-like model gives it in each method.", "r²SCAN+rVV10": 0.01, "HSE06": 0.01, "DD-RSH-CAM": 0.01}, {"member": "SnO2 (P4_2/mnm)", "note": "It is (+3/0) in HSE06 and DD-RSH-CAM. It isn't settled in r²SCAN. It has no larger supercell.", "HSE06": 2.19, "DD-RSH-CAM": 2.46}, {"member": "Zn2SnO4 (P4_122)", "note": "It is (+1/−1) in HSE06 and DD-RSH-CAM.", "r²SCAN": 2.74, "HSE06": 2.29, "DD-RSH-CAM": 2.63}], "agreement": {"margin": 0.05, "all methods": {"on_each_member's_sign": {"agree": 2, "disagree": 0, "too_close_to_tell": 1}, "on_each_pair's_order": {"agree": 3, "disagree": 0}}, "DD-RSH-CAM against HSE06": {"on_each_member's_sign": {"agree": 2, "disagree": 0, "too_close_to_tell": 1}, "on_each_pair's_order": {"agree": 3, "disagree": 0}, "mean_difference": 0.203, "mean_absolute_difference_as_percent_of_the_mean_size": 13.6, "mean_absolute_difference_in_changes_between_members_as_percent_of_their_mean_size": 14.9}}}, {"quantity": "the acceptor level, at which it turns negative, in eV above the valence-band top", "methods_and_checks": ["Each member is one guest atom in a supercell at one k-point, corrected for the cell's size, and usually by a larger cell in r²SCAN, which in narrow gaps has four. With VASP its structures were searched for in PBEsol and relaxed in r²SCAN, with rVV10 where that is named. The hybrids HSE06 and DD-RSH-CAM, in our DFT code, start mainly from those and from each other's, and r²SCAN's levels are set against HSE06's band edges, so the three aren't independent. Spin–orbit coupling is left out. Where an element has several sites, members may be on different ones. A value that isn't settled is left out, and the members' own records have further doubts. On 104 measured levels r²SCAN was 14% of the gap off on average, which passed our mark. It missed on 3d metals on a site and in Ge. On 105 measured levels HSE06 was 13% of the gap off on average, which passed our mark. It missed on 3d metals on a site, on interstitials and in Ge. On 98 measured levels DD-RSH-CAM was 16% of the gap off on average, which passed our mark. It missed on 3d metals on a site, on interstitials, in Ge, on single acceptors, on interstitial hydrogen and on 3d metals. The tests of the method as it's run here weren't blind: the calculation, and our rules for which values count, were refined after results on those cases had been seen, though nothing was fitted to them. In earlier blind tests against measurement, all three passed our mark on hydrogen and missed it on single donors, and r²SCAN passed it on 3d metals and missed it on single acceptors. A level in the gap is never negative, so the tally of signs says nothing here."], "members": [{"member": "SnO (P4/nmm)", "note": "None was found in each method."}, {"member": "SnO2 (P4_2/mnm)", "note": "It has no larger supercell.", "r²SCAN": 1.13, "HSE06": 0.76, "DD-RSH-CAM": 2.02}, {"member": "Zn2SnO4 (P4_122)", "note": "It is (+1/−1) in HSE06 and DD-RSH-CAM.", "r²SCAN": 1.26, "HSE06": 1.02, "DD-RSH-CAM": 2.15}], "agreement": {"margin": 0.05, "all methods": {"on_each_member's_sign": {"agree": 2, "disagree": 0}, "on_each_pair's_order": {"agree": 1, "disagree": 0}}, "HSE06 against r²SCAN": {"on_each_member's_sign": {"agree": 2, "disagree": 0}, "on_each_pair's_order": {"agree": 1, "disagree": 0}, "mean_difference": -0.305, "mean_absolute_difference_as_percent_of_the_mean_size": 25.5, "mean_absolute_difference_in_changes_between_members_as_percent_of_their_mean_size": 100.0}, "DD-RSH-CAM against r²SCAN": {"on_each_member's_sign": {"agree": 2, "disagree": 0}, "on_each_pair's_order": {"agree": 1, "disagree": 0}, "mean_difference": 0.89, "mean_absolute_difference_as_percent_of_the_mean_size": 74.5, "mean_absolute_difference_in_changes_between_members_as_percent_of_their_mean_size": 0.0}}}, {"quantity": "formation energy from the elements at 0 K, with the Fermi level in mid-gap, in eV", "methods_and_checks": ["The guest comes from its element at 0 K, and any atom that it replaces returns to its own, so no compound limits their chemical potentials. The Fermi level is in the middle of HSE06's gap, and each method has its own lowest charge there. The elements have r²SCAN's structures and magnetic orders in each method, but for weak moments and moves worth under 0.05 eV, and any change that r²SCAN found in a larger supercell is added in each. Unless it's noted otherwise, the r²SCAN and rev-vdW-DF2 values are VASP's, shifted by our DFT code's difference from it on single points in r²SCAN. The HSE06 value comes from the same code and supercells as its levels, with no dispersion forces. The rev-vdW-DF2 value comes from single points in VASP on r²SCAN's structures and spins, at each charge within 0.5 eV of the lowest in r²SCAN. HSE06's and rev-vdW-DF2's formation energies haven't been checked against measurements."], "members": [{"member": "SnO (P4/nmm)", "r²SCAN+rVV10": -1.83, "HSE06": -2.06, "rev-vdW-DF2": -1.69}, {"member": "SnO2 (P4_2/mnm)", "note": "It has no larger supercell.", "r²SCAN": -1.28, "HSE06": -1.29, "rev-vdW-DF2": -1.62}, {"member": "Zn2SnO4 (P4_122)", "r²SCAN": -2.0, "HSE06": -2.07, "rev-vdW-DF2": -2.16}], "agreement": {"margin": 0.1, "all methods": {"on_each_member's_sign": {"agree": 3, "disagree": 0}, "on_each_pair's_order": {"agree": 1, "disagree": 0, "too_close_to_tell": 2}}, "rev-vdW-DF2 against HSE06": {"on_each_member's_sign": {"agree": 3, "disagree": 0}, "on_each_pair's_order": {"agree": 1, "disagree": 0, "too_close_to_tell": 2}, "mean_difference": -0.0167, "mean_absolute_difference_as_percent_of_the_mean_size": 14.6, "mean_absolute_difference_in_changes_between_members_as_percent_of_their_mean_size": 89.7}, "r²SCAN against HSE06": {"on_each_member's_sign": {"agree": 2, "disagree": 0}, "on_each_pair's_order": {"agree": 1, "disagree": 0}, "mean_difference": 0.04, "mean_absolute_difference_as_percent_of_the_mean_size": 2.4, "mean_absolute_difference_in_changes_between_members_as_percent_of_their_mean_size": 7.7}}}]}